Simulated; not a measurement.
{"film": "Ru", "face": "Ru(0001)", "precursor": "Ru(CH2CHCHCH2)(CO)3", "co_reactants": ["CH3CH2I", "H2"], "about": "A calculated cycle of thermal atomic layer deposition (ALD), in growth on one face of the film itself, so it says nothing of nucleation on another material. Its values are calculated, and use a measurement only where they say so. The precursor and the process may never have been tried, and volatility wasn't calculated. * marks an adsorbed species, (g) a gas and (s) a solid. Formulas show which atoms are joined, and no multiple bonds.", "caveat": "In rev-vdW-DF2's tests of this slab with Cl, CO and an adatom, a finer k-mesh than the energies' moved an energy of adsorption by up to 0.01 eV (0.5%), a wider cell (where the site was the same) by 0.01 eV (0.6%), and more held layers by 0.07 eV (3.3%), where the percentages are of those energies' mean size.", "series": ["Thermal ALD on Ru(0001) with CH3CH2I and then H2, in which the metal's precursor changes", "Thermal ALD on Ru(0001) from Ru(CH2CHCHCH2)(CO)3, in which the co-reactant changes", "Thermal ALD from Ru(CH2CHCHCH2)(CO)3 and CH3CH2I and then H2, in which the film or its face changes"], "conditions": "Ru(CH2CHCHCH2)(CO)3 at 10 Pa for 2 s, then CH3CH2I at 100 Pa for 10 s, then H2 at 100 Pa for 10 s, each followed by 5 s in vacuum.", "method": {"slab": "The slab was cut from the crystal at rev-vdW-DF2's lattice (a = 2.711, c = 4.276 Å), and is 6.4 Å thick, with its lowest 50% of atoms held.", "dft": "Plane-wave PAW DFT in our DFT code. Each adsorbed fragment and each step was calculated alone on a slab about 11 to 14 Å wide. Learned potentials proposed poses and paths, and rev-vdW-DF2 gave the structures and the adsorbates' harmonic vibrations. r²SCAN+rVV10, optB88-vdW and RPBE are single points on those. optB88-vdW is close kin to rev-vdW-DF2, so their agreement shows little. RPBE has no dispersion, and can leave a molecule unbound on those structures, which acts as a false barrier to its landing, so its kinetics means little for bulky precursors.", "network": "The steps were listed by rule: the loss of each ligand, the scissions of small fragments, chosen transfers of H and of ligands, and the ways to volatile products. A step outside that list may be faster. A metal complex or silane that any of our cycles doses is taken only in the pose in which it lands, even where a step makes it on the face. Some have a form that is lower by 0.2 to about 2 eV, so such a step can be far too slow. A larger ligand breaks down only by the one or two routes that a rough search with the learned potential PET-MAD found easiest, and takes H in one order. That choice matters: for one Ru precursor, adding other cycles' carbon fragments cut the growth 7 to 600 times, and the precursor's own deposition thousands of times.", "rates": "Harmonic transition-state theory, on the adsorbates' own modes less a saddle's lowest, with those under 50 cm⁻¹ raised to that, and ideal gases with their full entropy. There's no tunnelling, and equivalent paths count once. Diffusion and a molecule's landing in its adsorbed state are assumed to have no barrier. An atom joins or leaves a solid, with no barrier, as a bare adatom. On a flat face a lone one usually lies well above the solid, so the last ligand may leave more easily at a real step or island. A metal atom can also do so with one of the face's O, as at a kink, and in a further run with one halogen. Either can give etching, which may or may not be real. Where DFT's layers of a compound film's own elements, or of Al or Zn, gather into islands, atoms also pass straight between those and the solids, which can speed etching as well as growth, though a step's values are a lone adatom's. Other atoms first have to leave theirs.", "simulation": "Our own mean-field rate equations, with 15 sites a nm² and nothing fitted to measurements, ran from the clean face for up to 100 cycles. Residues can go on building up for thousands, so even a growth that isn't marked as still changing may later fall, or stop. By-products never return, one with a metal, Si or B but no C or H leaves no faster than its vapour pressure in that functional allows (where it isn't also a reactant, and the calculated solids and 100 Pa of O2 can make it up; RPBE's is often many powers of ten above the others', and can give false etching), and the face keeps its structure. In a cycle, residues stay on top and block the face, and a solid that their chemical potentials favour is only noted. The precursor was also run by itself, on the steps that all its cycles on this face share, and once more with its metal's carbides, nitrides, oxides and phosphides free to grow and one atomic layer of the film within reach. Any carbon of its own can also become graphite, with no barrier, in a third such run, and in no other. In those three its own O, and its N except on a nitride, are crowded as its other fragments are. No other solid has a surface of its own, so the model can miss the growth of an oxide that ends a real window. The cycles ended sooner only where they repeated exactly, or were very slow to integrate. Any others are marked as still changing if their deposit varied by over 5% plus 0.005 atoms a nm² in the last 30, unless they swing. A swing's mean can depend on the time steps. Bare foreign adatoms that are under 1e-20 a site name no solid, unless the face also holds islands of them, or bare carbon chains.", "crowding": "A fragment's binding weakens as in DFT's layers of it, or of one with the same two or more atoms other than H, and steeply beyond the densest, which a small cell can make too sharp for a large ligand. Any other, and NH3, is raised by the layer's spreading pressure times its van der Waals footprint, and if it's volatile by at most its binding. Any attraction in DFT's layers is left out, unless single atoms gather into islands. A gas with a calculated vapour pressure counts as volatile above 1e-4 Pa, a sharp switch that can itself start or stop the growth. Only this cycle's own layers lend their curves, so another cycle on this face may crowd the same fragment differently. A molecule that may lie on top of the layer takes almost no room, so one that evaporates slowly can pile up past a layer. A metal complex's saddle is raised as its reactants are, and any other by the mean of its two sides. There are no hydrogen bonds between unlike species, so NH3 and H2O are hindered too much. In 5678 of our rev-vdW-DF2 calculations of a fragment or a saddle in a layer of another, made after this rule was chosen, the mean rise was 0.52 eV, and 0.80 eV by this rule, whose mean error was 0.50 eV (77% of the rises' mean size). 40% of those layers were of O, CO, Cl or F, and 75% on pure metals. A full layer can jam, since a step's products need their whole size in it, which can give a false lack of growth. Growth can be very sensitive to those sizes: making one residue 7% smaller cut one cycle's a hundredfold, and giving fragments that differ only in H their own sizes, in place of one, moved some onsets by over 200 K, in several functionals alike. The model also assumes that H crowds only H, that bare metal atoms crowd only each other, that a co-reactant's own O, N, halogen, Si, B, Al or Zn species crowd only each other (but for O beside a halide or oxide precursor), and that all the rest crowd each other. In DFT's layers those groups do crowd each other. The assumption stands in for a real layer's defects and for reactions on top of it, so the groups' amounts can add up to more than a real face holds. One further run has a single group. Where a layer was calculated in two cells, and its lone fragment binds more strongly in the wider one than in the narrower, that gain is left out, as is any smaller repulsion."}, "checks_against_measurements": ["This model missed our pass mark against published processes (70% of each outcome right, and temperatures within 50 K, better than guessing their median and 75% in order). So did an earlier version, whose cases guided its changes. It ran at its own doses, on flat faces, and is fitted to no case, but wasn't built blind to any. Growth counted, self-limited or not, at any temperature that the paper tried, unless one foreign solid stayed favoured. The figures are rev-vdW-DF2's. Its new cases are too few for a pass. Of 6 processes that grew the metal, it grew it in 3, but all of those are just old cases with one more dose. In 6 that grew an oxide or a nitride, it grew no metal, but nothing else either. For 7 precursors, its temperatures of decomposition were a mean 219 K from the published ones (42% of the absolute temperature; +162 K with its sign), or 120 K (23%; +40 K) if their carbon can become graphite, against 85 K for guessing their median. Many of the published ones are only upper bounds, and one is disputed. On the old cases, which are no test of the changes, it grew the metal in 19 of the 24 that did (RPBE in 4, and rev-vdW-DF2 in 2 if every adsorbate crowds every other), and wrongly in 3 of the 11 that didn't. It was off by 78 K (16%; +58 K) in 18 lowest reported temperatures of growth, against 47 K for guessing, and by 267 K (50%; +255 K) in 8 of decomposition, or 126 K (24%; +37 K) with graphite, against 86 K. Temperatures outside 50 to 650 °C count as those ends, and without graphite 9 of the 15 precursors didn't decompose below 650 °C. Most of the processes that grew the metal burn the ligands of Ru, Rh or Ir, and none confirms the model's growth from a chloride, or of a silicide or an aluminide.", "Against the tabulated enthalpies of 26 whole reactions of 12 precursors (halides, carbonyls and RuO₄), for each molecule of precursor, the mean absolute error was 1.57 eV (47% of the mean size) in rev-vdW-DF2, 1.59 (47%) in r²SCAN+rVV10, 1.94 (57%) in optB88-vdW and 1.76 (52%) in RPBE. Every one was too far uphill in every method, so the methods' spread doesn't show this error. VASP repeated three of them in all but RPBE, and was a further 0.05 to 0.36 eV uphill (2% to 13% of the error). In rev-vdW-DF2, 93 differences between them of over 0.3 eV (5.1 on average) were 15% off, and 95% had the right sign. So rev-vdW-DF2 missed our pass mark (0.5 eV and 15%). For 3 that burn two precursors' ligands, the mean absolute error was 5.53 eV (8.9% of the mean size) in rev-vdW-DF2, 4.46 (7.1%) in r²SCAN+rVV10, 5.67 (9.1%) in optB88-vdW and 4.88 (7.8%) in RPBE. So rev-vdW-DF2 missed our pass mark (the same).", "Against 15 barriers of small molecules on Ru, Rh, Ir and NiAl, derived from measurements (three are those of functionals that match molecular beams, one of them RPBE), the mean absolute error was 0.41 eV (46% of the mean size) in rev-vdW-DF2, 0.50 (55%) in r²SCAN+rVV10, 0.35 (39%) in optB88-vdW and 0.16 (18%) in RPBE. On average rev-vdW-DF2 put the 7 from the gas 0.56 eV (77%) too low, the 5 splittings on the surface 0.29 eV (31%) too low and the 3 recombinations 0.28 eV (22%) too high. In rev-vdW-DF2, 29 differences between them of over 0.2 eV (0.87 on average) were 58% off, and 86% had the right sign. So rev-vdW-DF2 missed our pass mark (0.2 eV and 25%, with differences under 50% off and 85% right in sign). RPBE met it. Trends between faces are barely tested. No measured case had a halogen, a precursor or a large ligand, or was on Mo or a silicide.", "Against 9 binding energies of H, O and small molecules on Ru, Rh and Ir, derived from measurements, the mean absolute error was 0.33 eV (29% of the mean size) in rev-vdW-DF2, 0.49 (43%) in r²SCAN+rVV10, 0.33 (29%) in optB88-vdW and 0.29 (25%) in RPBE. In rev-vdW-DF2, all of them were too strong. RPBE's error is mostly that of NH₃ and two alkanes, which it binds too weakly or not at all. In rev-vdW-DF2, 7 differences between them of over 0.2 eV (0.61 on average) were 25% off, and 100% had the right sign. So rev-vdW-DF2 missed our pass mark (0.2 eV and 25%, with differences under 50% off and 85% right in sign). Trends between faces are barely tested. No measured case had a halogen, a precursor or a large ligand, or was on Mo or a compound."], "this_network": {"fragments": 69, "steps": {"with a saddle": 90, "with no saddle on their lowest proposed path": 2, "with an estimated top": 4, "dropped, since a fragment of theirs falls apart by itself": 2}, "layers": 12}, "how_steps_are_given": "Each functional's list is the reaction energy and the barrier (electronic, in eV), and log10 of the rate constant per second at 200, 300 and 400 °C. All are for the bare face, and count from reactants that lie apart, so crowding changes them. A rate is the constant times each reactant's coverage, and a landing's is for one site at its dose's pressure. The bonds and the prefactor are rev-vdW-DF2's, and the prefactor goes with the electronic barrier at 300 °C. The lists of fastest steps rank only scissions, chosen transfers and desorption, and not additions or most other reverse steps, which may be faster.", "cycle": {"simulation": "rev-vdW-DF2's at 375 °C", "outcome": "self-limited growth, with solid C favoured", "its last cycle's balance for each Ru atom, to two figures, without traces but with side reactions, which an endless supply of gas can make huge": "Ru(CH2CHCHCH2)(CO)3(g) + 0.045 CH3CH2I(g) + 2.2 H2(g) → Ru(s) + 1.3 C2H4(g) + 0.058 C2H2(g) + 3 CO(g) + 1.3 CH4(g)", "route": "One closed route along that cycle's net flows, for one unit of Ru. Others run beside it, so its net reaction needn't be the balance. On balance this route takes up no CH3CH2I.", "net": {"reaction": "Ru(CH2CHCHCH2)(CO)3(g) + H2(g) → Ru(s) + 2 C2H4(g) + 3 CO(g)", "electronic energy, and free energy at 200, 300 and 400 °C with each gas at 1 bar, in eV": {"rev-vdW-DF2": [2.71, 0.38, -0.09, -0.55], "r²SCAN+rVV10": [2.91, 0.58, 0.11, -0.35], "optB88-vdW": [2.61, 0.27, -0.2, -0.65], "RPBE": [2.22, -0.11, -0.58, -1.04]}, "agreement": "The functionals disagree on the sign at 300 °C, where they differ by up to 0.69 eV, or 282% of its mean size.", "by_other_methods": {"about": "Enthalpy at 298 K, partly from measurement. The gases and the solid's free atoms are in each method, in Gaussians, with rev-vdW-DF2's vibrations. The atoms condense by their elements' measured enthalpies of sublimation (CRC Handbook, 2000), and a compound forms from its elements in rev-vdW-DF2. It has no spin–orbit coupling, whose lowering of a heavy atom would put deposition further downhill. No rate or simulation uses it. Against the tabulated enthalpies of 12 reductions of gaseous halides and oxides by H₂, the mean absolute error was 0.46 eV (20% of the mean size) in ωB97M-V, 0.55 (23%) in ωB97M(2) and 0.35 (15%) in CCSD(T). So ωB97M-V missed our pass mark (0.5 eV and 15%). On the 26 reactions by which the slabs' methods were checked, the mean absolute error was 0.72 eV (21% of the mean size) in ωB97M-V, 0.85 (25%) in ωB97M(2) and 0.32 (9.4%) in CCSD(T). On the 3 that burn ligands, the mean absolute error was 1.68 eV (2.7% of the mean size) in ωB97M-V, 1.68 (2.7%) in ωB97M(2) and 0.32 (2.1%) in CCSD(T) (on the 1 that gave a value). No scored case had Rh or Ir.", "enthalpy_at_25_°C_eV": {"CCSD(T)": 1.69, "ωB97M-V": 1.19, "ωB97M(2)": 2.15}}}, "doses": [{"dose": "Ru(CH2CHCHCH2)(CO)3", "sum": "Ru(CH2CHCHCH2)(CO)3(g) + 1/2 C* → Ru(s) + 3/2 CCHC* + 3 CO(g) + 9/4 H2(g)", "steps": [{"step": "Ru(CH2CHCHCH2)(CO)3(g) → Ru(CH2CHCHCH2)(CO)3*", "rev-vdW-DF2": [-4.23, 0.0, 3.7, 3.7, 3.6], "r²SCAN+rVV10": [-4.88, 0.0, 3.7, 3.7, 3.6], "optB88-vdW": [-4.0, 0.0, 3.7, 3.7, 3.6], "RPBE": [-1.61, 0.0, 3.7, 3.7, 3.6]}, {"step": "Ru(CH2CHCHCH2)(CO)3* → Ru(CH2CHCHCH)(CO)3* + H*", "rev-vdW-DF2": [-0.32, 0.29, 11.2, 11.6, 11.8], "r²SCAN+rVV10": [-0.36, 0.3, 11.1, 11.5, 11.8], "optB88-vdW": [-0.26, 0.34, 10.7, 11.1, 11.4], "RPBE": [-0.28, 0.33, 10.8, 11.3, 11.6], "bonds_at_the_saddle": "C–H 1.58 Å", "log10_prefactor": 14.1}, {"step": "Ru(CH2CHCHCH)(CO)3* → Ru(CO)3* + CH2CHCHCH*", "rev-vdW-DF2": [-0.12, 0.56, 7.6, 8.8, 9.6], "r²SCAN+rVV10": [-0.13, 0.67, 6.5, 7.8, 8.7], "optB88-vdW": [-0.06, 0.49, 8.3, 9.4, 10.1], "RPBE": [-0.17, 0.18, 11.7, 12.1, 12.4], "bonds_at_the_saddle": "Ru–C 2.83 Å", "log10_prefactor": 13.7}, {"step": "Ru(CO)3* → Ru(CO)2* + CO*", "note": "Its top isn't a converged saddle, but is held where a learned potential's was.", "rev-vdW-DF2": [-0.11, 0.21, 11.0, 11.3, 11.6], "r²SCAN+rVV10": [-0.18, 0.24, 10.7, 11.1, 11.4], "optB88-vdW": [-0.08, 0.23, 10.8, 11.2, 11.5], "RPBE": [-0.05, 0.26, 10.4, 10.9, 11.2], "log10_prefactor": 13.2}, {"step": "CH2CHCHCH* → CHCHCHCH* + H*", "rev-vdW-DF2": [-0.45, 0.32, 10.6, 10.9, 11.2], "r²SCAN+rVV10": [-0.52, 0.28, 11.0, 11.2, 11.4], "optB88-vdW": [-0.28, 0.48, 8.9, 9.5, 10.0], "RPBE": [-0.29, 0.47, 9.0, 9.6, 10.0], "bonds_at_the_saddle": "C–H 1.46 Å", "log10_prefactor": 13.7}, {"step": "Ru(CO)2* → Ru(CO)* + CO*", "rev-vdW-DF2": [0.18, 0.41, 9.1, 9.9, 10.5], "r²SCAN+rVV10": [0.25, 0.51, 8.0, 9.0, 9.7], "optB88-vdW": [0.07, 0.33, 10.0, 10.6, 11.1], "RPBE": [-0.23, 0.13, 12.1, 12.4, 12.6], "bonds_at_the_saddle": "Ru–O 3.27 Å", "log10_prefactor": 13.5}, {"step": "CHCHCHCH* → CHCHCHC* + H*", "rev-vdW-DF2": [-0.36, 0.24, 11.6, 11.9, 12.1], "r²SCAN+rVV10": [-0.41, 0.23, 11.7, 12.0, 12.2], "optB88-vdW": [-0.34, 0.26, 11.3, 11.7, 11.9], "RPBE": [-0.34, 0.25, 11.4, 11.8, 12.0], "bonds_at_the_saddle": "C–H 1.58 Å", "log10_prefactor": 14.0}, {"step": "CHCHCHC* → CHCHC* + CH*", "rev-vdW-DF2": [-0.01, 0.83, 4.5, 6.0, 7.0], "r²SCAN+rVV10": [-0.1, 0.87, 4.0, 5.6, 6.7], "optB88-vdW": [-0.03, 0.85, 4.3, 5.8, 6.9], "RPBE": [0.0, 0.84, 4.3, 5.9, 7.0], "bonds_at_the_saddle": "C–C 1.91 Å", "log10_prefactor": 13.3}, {"step": "CHCHC* → CCHC* + H*", "rev-vdW-DF2": [0.09, 0.65, 7.6, 8.6, 9.3], "r²SCAN+rVV10": [0.06, 0.66, 7.5, 8.5, 9.2], "optB88-vdW": [0.17, 0.73, 6.7, 7.9, 8.7], "RPBE": [0.14, 0.7, 7.0, 8.1, 8.9], "bonds_at_the_saddle": "C–H 1.67 Å", "log10_prefactor": 14.3}, {"step": "Ru(CO)* → Ru* + CO*", "rev-vdW-DF2": [-0.19, 0.27, 10.0, 10.5, 10.9], "r²SCAN+rVV10": [-0.21, 0.27, 9.9, 10.5, 10.8], "optB88-vdW": [-0.22, 0.26, 10.1, 10.5, 10.9], "RPBE": [-0.22, 0.31, 9.6, 10.2, 10.6], "bonds_at_the_saddle": "Ru–C 2.84 Å", "log10_prefactor": 12.9}, {"step": "CO* → CO(g)", "times": "3", "rev-vdW-DF2": [2.03, 2.03, -5.3, -1.7, 0.8], "r²SCAN+rVV10": [2.22, 2.22, -7.3, -3.4, -0.6], "optB88-vdW": [1.99, 1.99, -4.8, -1.3, 1.1], "RPBE": [1.65, 1.65, -1.2, 1.7, 3.7], "log10_prefactor": 16.2}, {"step": "2 CH* → C2H2*", "times": "1/2", "rev-vdW-DF2": [0.42, 1.22, -0.2, 2.1, 3.7], "r²SCAN+rVV10": [0.53, 1.34, -1.6, 1.0, 2.7], "optB88-vdW": [0.45, 1.23, -0.4, 2.0, 3.6], "RPBE": [0.38, 1.17, 0.3, 2.5, 4.1], "bonds_at_the_saddle": "C–C 2.09 Å", "log10_prefactor": 12.8}, {"step": "C2H2* → CHC* + H*", "times": "1/2", "rev-vdW-DF2": [-0.07, 0.68, 7.3, 8.3, 9.1], "r²SCAN+rVV10": [-0.15, 0.65, 7.6, 8.6, 9.4], "optB88-vdW": [-0.02, 0.73, 6.7, 7.9, 8.8], "RPBE": [-0.01, 0.74, 6.6, 7.8, 8.7], "bonds_at_the_saddle": "C–H 1.59 Å", "log10_prefactor": 14.3}, {"step": "CHC* + C* → CCHC*", "times": "1/2", "rev-vdW-DF2": [0.33, 1.23, 0.0, 2.3, 3.9], "r²SCAN+rVV10": [0.47, 1.34, -1.1, 1.4, 3.1], "optB88-vdW": [0.3, 1.25, -0.1, 2.2, 3.8], "RPBE": [0.27, 1.23, 0.1, 2.3, 3.9], "bonds_at_the_saddle": "C–C 1.90 Å", "log10_prefactor": 13.1}, {"step": "2 H* → H2*, with no saddle by assumption", "times": "9/4", "note": "Many starts of H2* fell apart as they relaxed on the learned potential PET-MAD, so the simulation lets it split and rejoin with no saddle, beside any path that has one. DFT didn't test that.", "reaction_energy_eV": {"rev-vdW-DF2": 0.71, "r²SCAN+rVV10": 0.77, "optB88-vdW": 0.67, "RPBE": 0.66}}, {"step": "H2* → H2(g)", "times": "9/4", "rev-vdW-DF2": [0.52, 0.52, 9.1, 9.9, 10.5], "r²SCAN+rVV10": [0.69, 0.69, 7.3, 8.5, 9.3], "optB88-vdW": [0.44, 0.44, 9.9, 10.6, 11.1], "RPBE": [0.28, 0.28, 11.6, 12.0, 12.3], "log10_prefactor": 14.5}, {"step": "Ru* → Ru(s)", "reaction_energy_eV": {"rev-vdW-DF2": -1.34, "r²SCAN+rVV10": -1.37, "optB88-vdW": -1.26, "RPBE": -1.24}}]}, {"dose": "H2", "sum": "3/2 CCHC* + 13/4 H2(g) → 2 C2H4(g) + 1/2 C*", "steps": [{"step": "CCHC* → CHC* + C*", "times": "3/2", "rev-vdW-DF2": [-0.33, 0.91, 4.3, 5.9, 7.1], "r²SCAN+rVV10": [-0.47, 0.86, 4.7, 6.3, 7.4], "optB88-vdW": [-0.3, 0.95, 3.9, 5.6, 6.8], "RPBE": [-0.27, 0.96, 3.7, 5.5, 6.7], "bonds_at_the_saddle": "C–C 1.90 Å", "log10_prefactor": 13.9}, {"step": "H2(g) → H2*", "times": "13/4", "rev-vdW-DF2": [-0.52, 0.0, 5.8, 5.7, 5.7], "r²SCAN+rVV10": [-0.69, 0.0, 5.8, 5.7, 5.7], "optB88-vdW": [-0.44, 0.0, 5.8, 5.7, 5.7], "RPBE": [-0.28, 0.0, 5.8, 5.7, 5.7]}, {"step": "H2* → 2 H*, with no saddle by assumption", "times": "13/4", "note": "Many starts of H2* fell apart as they relaxed on the learned potential PET-MAD, so the simulation lets it split and rejoin with no saddle, beside any path that has one. DFT didn't test that.", "reaction_energy_eV": {"rev-vdW-DF2": -0.71, "r²SCAN+rVV10": -0.77, "optB88-vdW": -0.67, "RPBE": -0.66}}, {"step": "C* + H* → CH*", "times": "1/2", "rev-vdW-DF2": [-0.05, 0.79, 4.9, 6.4, 7.5], "r²SCAN+rVV10": [0.04, 0.86, 4.2, 5.8, 7.0], "optB88-vdW": [-0.11, 0.79, 5.0, 6.4, 7.5], "RPBE": [-0.12, 0.78, 5.1, 6.6, 7.6], "bonds_at_the_saddle": "C–H 1.62 Å", "log10_prefactor": 13.4}, {"step": "CH* + C* → CHC*", "times": "1/2", "rev-vdW-DF2": [0.3, 1.35, -1.4, 1.1, 2.9], "r²SCAN+rVV10": [0.41, 1.48, -2.8, 0.0, 1.9], "optB88-vdW": [0.32, 1.36, -1.5, 1.1, 2.8], "RPBE": [0.26, 1.31, -0.9, 1.5, 3.2], "bonds_at_the_saddle": "C–C 2.12 Å", "log10_prefactor": 13.0}, {"step": "CHC* + H* → CH2C*", "times": "2", "rev-vdW-DF2": [0.1, 0.9, 3.8, 5.4, 6.6], "r²SCAN+rVV10": [0.18, 0.94, 3.3, 5.1, 6.3], "optB88-vdW": [-0.03, 0.91, 3.7, 5.4, 6.6], "RPBE": [-0.05, 0.89, 3.9, 5.6, 6.8], "bonds_at_the_saddle": "C–H 1.48 Å", "log10_prefactor": 13.4}, {"step": "CH2C* + H* → CH2CH*", "times": "2", "rev-vdW-DF2": [0.52, 0.62, 6.5, 7.7, 8.5], "r²SCAN+rVV10": [0.57, 0.66, 6.1, 7.3, 8.2], "optB88-vdW": [0.5, 0.62, 6.5, 7.7, 8.5], "RPBE": [0.49, 0.6, 6.7, 7.8, 8.6], "bonds_at_the_saddle": "C–H 1.52 Å", "log10_prefactor": 13.1}, {"step": "CH2CH* + H* → C2H4*", "times": "2", "rev-vdW-DF2": [0.31, 0.59, 6.7, 7.9, 8.7], "r²SCAN+rVV10": [0.35, 0.62, 6.4, 7.6, 8.4], "optB88-vdW": [0.27, 0.59, 6.7, 7.9, 8.7], "RPBE": [0.28, 0.58, 6.8, 8.0, 8.7], "bonds_at_the_saddle": "C–H 1.57 Å", "log10_prefactor": 13.1}, {"step": "C2H4* → C2H4(g)", "times": "2", "rev-vdW-DF2": [1.45, 1.45, 1.4, 4.1, 6.0], "r²SCAN+rVV10": [1.72, 1.72, -1.5, 1.7, 3.9], "optB88-vdW": [1.28, 1.28, 3.3, 5.6, 7.3], "RPBE": [0.53, 0.53, 11.2, 12.2, 12.9], "log10_prefactor": 16.9}]}]}, "competing_reactions": {"fastest_steps_of_each_reactant_and_ligand": {"Ru(CH2CHCHCH2)(CO)3*": [{"step": "Ru(CH2CHCHCH2)(CO)3* → Ru(CH2CHCHCH)(CO)3* + H*", "values": "as above"}, {"step": "Ru(CH2CHCHCH2)(CO)3* → Ru(CO)3* + CH2CHCHCH2*", "rev-vdW-DF2": [-0.12, 0.32, 9.9, 10.5, 10.9], "r²SCAN+rVV10": [-0.14, 0.38, 9.2, 10.0, 10.5], "optB88-vdW": [-0.05, 0.28, 10.3, 10.8, 11.2], "RPBE": [-0.18, 0.3, 10.1, 10.6, 11.0], "bonds_at_the_saddle": "Ru–C 2.33 Å", "log10_prefactor": 13.3}, {"step": "Ru(CH2CHCHCH2)(CO)3* → Ru(CH2CHCHCH2)(CO)2* + CO*", "rev-vdW-DF2": [0.14, 0.7, 6.7, 8.0, 8.9], "r²SCAN+rVV10": [0.19, 0.76, 6.1, 7.5, 8.5], "optB88-vdW": [0.03, 0.7, 6.7, 8.0, 8.9], "RPBE": [-0.37, 0.67, 7.0, 8.2, 9.1], "bonds_at_the_saddle": "Ru–C 2.83 Å", "log10_prefactor": 14.2}, {"step": "Ru(CH2CHCHCH2)(CO)3* → Ru(CH2CHCHCH2)(CO)3(g)", "rev-vdW-DF2": [4.23, 4.23, -26.1, -18.2, -12.6], "r²SCAN+rVV10": [4.88, 4.88, -33.1, -23.9, -17.5], "optB88-vdW": [4.0, 4.0, -23.8, -16.2, -10.9], "RPBE": [1.61, 1.61, 1.8, 4.8, 7.0], "log10_prefactor": 19.0}], "CH3CH2I*": [{"step": "CH3CH2I* → C2H5* + I*", "note": "In DFT further bonds parted beyond its top.", "rev-vdW-DF2": [-1.63, 0.1, 12.6, 12.7, 12.8], "r²SCAN+rVV10": [-1.84, 0.13, 12.3, 12.5, 12.6], "optB88-vdW": [-1.51, 0.11, 12.5, 12.7, 12.7], "RPBE": [-1.32, 0.16, 12.0, 12.2, 12.4], "bonds_at_the_saddle": "C–I 2.59 Å", "log10_prefactor": 13.6}, {"step": "CH3CH2I* → C2H4* + H* + I*", "note": "In DFT further bonds parted beyond its top. No minimum was found for CH2CH2I*, whose pieces stand for it.", "rev-vdW-DF2": [-2.09, 0.1, 12.6, 12.7, 12.8], "r²SCAN+rVV10": [-2.39, 0.13, 12.3, 12.5, 12.6], "optB88-vdW": [-1.86, 0.11, 12.5, 12.6, 12.7], "RPBE": [-1.54, 0.17, 12.0, 12.2, 12.3], "bonds_at_the_saddle": "C–H 1.17 Å", "log10_prefactor": 13.6}, {"step": "CH3CH2I* → CH3CH2I(g)", "rev-vdW-DF2": [1.43, 1.43, 1.5, 4.0, 5.7], "r²SCAN+rVV10": [1.64, 1.64, -0.8, 2.1, 4.1], "optB88-vdW": [1.4, 1.4, 1.8, 4.3, 6.0], "RPBE": [0.44, 0.44, 12.0, 12.7, 13.1], "log10_prefactor": 16.6}], "H2*": [{"step": "H2* → 2 H*", "rev-vdW-DF2": [-0.71, 0.04, 13.0, 13.1, 13.1], "r²SCAN+rVV10": [-0.77, 0.02, 13.0, 13.1, 13.1], "optB88-vdW": [-0.67, 0.05, 13.0, 13.1, 13.1], "RPBE": [-0.66, 0.04, 13.0, 13.1, 13.1], "bonds_at_the_saddle": "H–H 1.18 Å", "log10_prefactor": 13.4}, {"step": "H2* → H2(g)", "values": "as above"}], "CH2CHCHCH2*": [{"step": "CH2CHCHCH2* → CH2CHCHCH* + H*", "rev-vdW-DF2": [-0.31, 0.34, 10.3, 10.8, 11.1], "r²SCAN+rVV10": [-0.34, 0.34, 10.3, 10.7, 11.1], "optB88-vdW": [-0.27, 0.37, 9.9, 10.5, 10.9], "RPBE": [-0.28, 0.36, 10.0, 10.6, 11.0], "bonds_at_the_saddle": "C–H 1.56 Å", "log10_prefactor": 13.7}, {"step": "CH2CHCHCH2* → CH2CHCHCH2(g)", "rev-vdW-DF2": [2.5, 2.5, -8.7, -4.0, -0.8], "r²SCAN+rVV10": [2.91, 2.91, -13.0, -7.6, -3.8], "optB88-vdW": [2.27, 2.27, -6.2, -2.0, 1.0], "RPBE": [1.01, 1.01, 7.2, 9.1, 10.4], "log10_prefactor": 18.0}], "CO*": [{"step": "CO* → CO(g)", "values": "as above"}, {"step": "CO* → C* + O*", "rev-vdW-DF2": [-0.25, 2.03, -8.7, -5.1, -2.5], "r²SCAN+rVV10": [-0.44, 2.07, -9.1, -5.4, -2.8], "optB88-vdW": [-0.18, 2.13, -9.8, -5.9, -3.2], "RPBE": [0.21, 2.42, -12.9, -8.5, -5.4], "bonds_at_the_saddle": "C–O 1.77 Å", "log10_prefactor": 12.8}]}, "the_precursor_alone": {"about": "One dose and purge of the precursor on the clean face at 400 °C, in rev-vdW-DF2's simulation.", "gases_given_off_less_taken_up_per_nm2": {"CO(g)": 12, "H2(g)": 9.3, "Ru(CH2CHCHCH2)(CO)3(g)": -4.0, "CH2CHCHCH2(g)": 0.0082}, "left_on_each_nm2": {"CCHC*": 5.3}, "one_of_its_routes": "Ru(CH2CHCHCH2)(CO)3(g) → Ru(s) + 4/3 CCHC* + 3 CO(g) + 7/3 H2(g)", "steps": [{"step": "Ru(CH2CHCHCH2)(CO)3(g) → Ru(CH2CHCHCH2)(CO)3*", "values": "as above"}, {"step": "Ru(CH2CHCHCH2)(CO)3* → Ru(CH2CHCHCH)(CO)3* + H*", "values": "as above"}, {"step": "Ru(CH2CHCHCH)(CO)3* → Ru(CO)3* + CH2CHCHCH*", "values": "as above"}, {"step": "Ru(CO)3* → Ru(CO)2* + CO*", "values": "as above"}, {"step": "CH2CHCHCH* → CHCHCHCH* + H*", "values": "as above"}, {"step": "Ru(CO)2* → Ru(CO)* + CO*", "values": "as above"}, {"step": "CHCHCHCH* → CHCHCHC* + H*", "values": "as above"}, {"step": "CHCHCHC* → CHCHC* + CH*", "values": "as above"}, {"step": "CHCHC* → CCHC* + H*", "values": "as above"}, {"step": "Ru(CO)* → Ru* + CO*", "values": "as above"}, {"step": "CO* → CO(g)", "times": "3", "values": "as above"}, {"step": "CH* → C* + H*", "times": "1/3", "rev-vdW-DF2": [0.05, 0.84, 5.2, 6.6, 7.6], "r²SCAN+rVV10": [-0.04, 0.82, 5.4, 6.8, 7.8], "optB88-vdW": [0.11, 0.9, 4.6, 6.1, 7.2], "RPBE": [0.12, 0.9, 4.7, 6.2, 7.2], "bonds_at_the_saddle": "C–H 1.62 Å", "log10_prefactor": 14.1}, {"step": "2 CH* → C2H2*", "times": "1/3", "values": "as above"}, {"step": "C2H2* → CHC* + H*", "times": "1/3", "values": "as above"}, {"step": "CHC* + C* → CCHC*", "times": "1/3", "values": "as above"}, {"step": "2 H* → H2*, with no saddle by assumption", "times": "7/3", "values": "as above"}, {"step": "H2* → H2(g)", "times": "7/3", "values": "as above"}, {"step": "Ru* → Ru(s)", "values": "as above"}]}, "by_thermodynamics": {"about": "Each reactant's most favourable overall reaction by itself or with the film, whatever its rate, among the calculated solids and this network's gases, by rev-vdW-DF2's free energy at 300 °C.", "Ru(CH2CHCHCH2)(CO)3": {"reaction": "Ru(CH2CHCHCH2)(CO)3(g) → Ru(s) + 4 C(s) + 3/2 CO2(g) + 3/2 CH4(g)", "electronic energy, and free energy at 200, 300 and 400 °C with each gas at 1 bar, in eV": {"rev-vdW-DF2": [-3.34, -4.27, -4.46, -4.63], "r²SCAN+rVV10": [-3.41, -4.34, -4.52, -4.7], "optB88-vdW": [-3.26, -4.19, -4.38, -4.55], "RPBE": [-2.63, -3.57, -3.75, -3.92]}, "agreement": "The functionals agree on the sign at 300 °C, where they differ by up to 0.77 eV, or 18% of its mean size."}, "CH3CH2I": {"reaction": "CH3CH2I(g) → C(s) + CH4(g) + HI(g)", "electronic energy, and free energy at 200, 300 and 400 °C with each gas at 1 bar, in eV": {"rev-vdW-DF2": [-0.24, -0.93, -1.03, -1.14], "r²SCAN+rVV10": [-0.23, -0.91, -1.02, -1.12], "optB88-vdW": [-0.24, -0.92, -1.03, -1.14], "RPBE": [-0.18, -0.86, -0.97, -1.08]}, "agreement": "The functionals agree on the sign at 300 °C, where they differ by up to 0.06 eV, or 6% of its mean size."}, "H2": "none"}, "decomposition_in_the_gas": {"method": "Single points in Gaussian bases in our DFT code, on PBE0-D3(BJ) structures, for the single steps that a search with the learned potential OrbMol-v2 found likeliest. Saddles have transition-state theory's rates, and bonds that break without one a ceiling, from rejoining at every collision. The rates are for 10 Pa of the vapour in 100 Pa of N2, and are forward ones alone, so less is lost where the products rejoin. Surfaces, chains and routes of several steps aren't counted, and can be far faster. Against 5 measured rates of silanes' and aluminium alkyls' eliminations at high pressure, the rates were off by a mean factor of 18.1 in ωB97M-V, 19.8 in PBE0-D3(BJ) and 86.0 in r²SCAN-D4. As free-energy barriers, in ωB97M-V, 8 differences between them of over 0.2 eV (0.68 on average) were 29% off, and 100% had the right sign. So ωB97M-V missed our pass mark (tenfold, with differences under 50% off and 85% right in sign). No transition metal's rate was checked, nor the slowing at low pressure. These rates aren't in the simulation.", "Ru(CH2CHCHCH2)(CO)3": {"fastest_at_400_°C": "Ru(CH2CHCHCH2)(CO)3 → Ru(CH2CHCHCH2)(CO)2 + CO", "log10 of a ceiling on the calculated channels' forward rate per second at 200, 300 and 400 °C": {"ωB97M-V": [0.9, 3.8, 5.4], "PBE0-D3(BJ)": [-1.2, 2.2, 4.4], "r²SCAN-D4": [-1.7, 1.8, 4.2], "ωB97M(2)": [-0.8, 2.5, 4.7], "CCSD(T)": [0.4, 3.5, 5.2]}}, "CH3CH2I": {"fastest_at_400_°C": "CH3CH2I → C2H5 + I", "log10 of a ceiling on the calculated channels' forward rate per second at 200, 300 and 400 °C": {"ωB97M-V": [-9.1, -5.1, -2.4], "PBE0-D3(BJ)": [-9.4, -5.3, -2.5], "r²SCAN-D4": [-8.0, -4.2, -1.5], "ωB97M(2)": [-10.2, -6.0, -3.1], "CCSD(T)": [-10.0, -5.8, -3.0]}}, "H2": {"fastest_at_400_°C": "H2 → 2 H", "log10 of a ceiling on the calculated channels' forward rate per second at 200, 300 and 400 °C": {"ωB97M-V": [-39.8, -31.6, -25.8], "PBE0-D3(BJ)": [-38.0, -30.1, -24.5], "r²SCAN-D4": [-39.4, -31.3, -25.6], "ωB97M(2)": [-39.8, -31.6, -25.8], "CCSD(T)": [-40.2, -31.9, -26.1]}}}}, "simulated_growth": {"about": "Simulated every 25 °C. Growth is the metal's atoms a nm² in the last cycle, and counts from 0.15. It's unlimited, as in chemical vapour deposition, if it's over 30 or if a dose of the precursor by itself still deposits over a quarter as much after 200 to 1,900 s of it, on the shared steps, which lack any traps or routes that this cycle's add. That deposit may then still be changing, by tenfold or more. What one reactant deposits otherwise is named at about that share, and etching is a net loss of the metal. Such rates assume an endless supply of gas. Self-limited growth needn't be saturated, since the cycle may clear the residues that stop a reactant by itself. A window is where growth is self-limited, the metal's share of the deposit is within 9 at.% of the film's, the precursor doesn't go on depositing with its residues, and no foreign solid is named. One is named only if it's favoured at the end of every dose (in unlimited growth, of the precursor's), among the elements and the incomplete set of compounds, nearly all binary, that were calculated. The face also has to hold over one atom a nm² of each of its foreign elements, even if only in whole ligands, so a solid may be favoured within a window too. Of several, the one that gains most for each of its atoms is named, though another may be more stable. Where the cycles swing, and no solid passes that test in all of them, one that passes it in over half of them is named. All four functionals put every checked deposition from a halide, a carbonyl or RuO4 too far uphill, by about half of its enthalpy's mean size, so a lack of growth, or etching, may be false even where they agree.", "doubt": "As the precursor lands, a ligand already lets go of much of its hold on the metal, so its binding includes that, and its first barriers aren't those of the whole molecule. Whether a search finds such a form is partly chance, and can make similar precursors' binding differ by over 2 eV. The precursor's carbon has no sink in the model's main runs, so any that stays shuts the face, and limits the growth by assumption. A lack of deposition by the precursor alone, or a window's upper end, is therefore no sign that it's stable. In the other limit, if its carbon can also become graphite with no barrier, which may be too easy, the precursor alone first goes on depositing at 250 °C in rev-vdW-DF2. Only bare C atoms and chains become graphite, so any other fragments can jam the face, and delay that by over 100 K.", "rev-vdW-DF2": {"outcomes": {"50 to 300 °C": "no growth of Ru, with solid C favoured", "325 to 650 °C": "self-limited growth, with solid C favoured"}, "°C": [100, 150, 200, 250, 300, 350, 400], "Ru in a cycle": [0, 0, 0, 0, 0.043, 1.6, 1.9], "Ru from the precursor alone, with no sink for its carbon": [0, 0, 0, 0, 0, 0, 0], "Ru from the precursor alone, if its residues can form solids, and its carbon graphite, with no barrier": [0.025, 0, 0, 5.3, 5.7, 14, 120], "C left in broken ligands by its first dose": [8.1, 15, 16, 16, 16, 16, 16], "at_300_°C_where_the_cycles_give_no_growth": {"left_on_each_nm2": {"I*": 6.9, "CCHC*": 5.2}, "most_limiting_step": "CH3* + H* → CH4*, in the dose and purge of H2. Its barrier on the bare face is 1.16 eV. Made ten times faster both ways, it raises the growth a few cycles later from 0.043 to 1.4, the most of 25 tried that pile up no residue. Over the last 20 of 200 more cycles the mean growth is 1.4 with that haste, and 0.043 without."}}, "r²SCAN+rVV10": {"outcomes": {"50 to 325 °C": "no growth of Ru, with solid C favoured", "350 to 650 °C": "self-limited growth"}, "°C": [100, 150, 200, 250, 300, 350, 400], "Ru in a cycle": [0.0067, 0, 0, 0, 0, 3.2, 3.5], "Ru from the precursor alone, with no sink for its carbon": [0.024, 0, 0, 0, 0, 0, 0], "Ru from the precursor alone, if its residues can form solids, and its carbon graphite, with no barrier": [0.024, 0, 0, 5.3, 5.4, 7.7, 42], "C left in broken ligands by its first dose": [7.7, 11, 16, 16, 16, 16, 16], "at_325_°C_where_the_cycles_give_no_growth": {"left_on_each_nm2": {"I*": 6.9, "CCHC*": 5.3}}}, "optB88-vdW": {"outcomes": {"50 to 300 °C": "no growth of Ru, with solid C favoured", "325 to 600 °C": "self-limited growth, with solid C favoured", "625 °C": "self-limited growth, with solid C favoured; the precursor by itself deposits more if its residues can form RuC (which is unstable to its elements at 300 °C, and so stands for an impure film)", "650 °C": "unlimited growth, with solid C favoured; the precursor by itself deposits more if its residues can form RuC (which is unstable to its elements at 300 °C, and so stands for an impure film)"}, "°C": [100, 150, 200, 250, 300, 350, 400], "Ru in a cycle": [0.0058, 0, 0, 0, 0.0076, 1.6, 2.2], "Ru from the precursor alone, with no sink for its carbon": [0, 0, 0, 0, 0, 0, 0], "Ru from the precursor alone, if its residues can form solids, and its carbon graphite, with no barrier": [0, 0.007, 0, 5.1, 5.5, 10, 80], "C left in broken ligands by its first dose": [8.6, 15, 15, 16, 16, 16, 16], "at_300_°C_where_the_cycles_give_no_growth": {"left_on_each_nm2": {"I*": 6.9, "CCHC*": 5.3}}}, "RPBE": {"outcomes": {"50 to 200 °C": "no growth of Ru, with solid C favoured", "225 to 625 °C": "self-limited growth, with solid C favoured", "650 °C": "self-limited growth"}, "°C": [100, 150, 200, 250, 300, 350, 400], "Ru in a cycle": [0, 0, 0, 0.73, 2.3, 2.8, 3.2], "Ru from the precursor alone, with no sink for its carbon": [0, 0, 0.007, 0, 0, 0, 0], "Ru from the precursor alone, if its residues can form solids, and its carbon graphite, with no barrier": [0, 0, 1.3, 5.3, 68, 990, 8400], "C left in broken ligands by its first dose": [12, 12, 12, 13, 16, 16, 15], "at_200_°C_where_the_cycles_give_no_growth": {"left_on_each_nm2": {"CCHC*": 5.3, "I*": 4.9}, "most_limiting_step": "CH2* + H* → CH3*, in the dose and purge of H2. Its barrier on the bare face is 0.60 eV. Made ten times faster both ways, it raises the growth a few cycles later from 7.6e-05 to 0.00014, the most of 21 tried that pile up no residue. Over the last 20 of 200 more cycles the mean growth is 0.00019 with that haste, and 7.6e-05 without."}}, "rev-vdW-DF2, if every adsorbate crowds every other": {"50 to 300 °C": "no growth of Ru, with solid C favoured", "325 to 625 °C": "self-limited growth, with solid C favoured", "650 °C": "self-limited growth, with solid C favoured; the precursor by itself deposits more if its residues can form RuC (which is unstable to its elements at 300 °C, and so stands for an impure film)"}, "rev-vdW-DF2, if a metal atom can join or leave the film with one halogen, as at a kink": {"50 to 300 °C": "no growth of Ru, with solid C favoured", "325 to 650 °C": "self-limited growth, with solid C favoured"}}, "one_simulated_cycle": {"about": "Cycle 7 of rev-vdW-DF2's simulation at 375 °C, on each nm². Only the largest amounts are given.", "doses": [{"dose": "Ru(CH2CHCHCH2)(CO)3", "gases_given_off_less_taken_up": {"CO(g)": 5.3, "H2(g)": 3.6, "Ru(CH2CHCHCH2)(CO)3(g)": -1.8, "CH2CHCHCH2(g)": 0.0066}, "left_after_its_purge": {"I*": 6.8, "CCHC*": 5.3}}, {"dose": "CH3CH2I", "gases_given_off_less_taken_up": {"CH3CH2I(g)": -0.08, "C2H4(g)": 0.08, "H2(g)": 0.04, "I2(g)": 0.021, "I(g)": 0.0075}, "left_after_its_purge": {"I*": 6.9, "CCHC*": 5.3}}, {"dose": "H2", "gases_given_off_less_taken_up": {"H2(g)": -7.5, "C2H4(g)": 2.3, "CH4(g)": 2.2, "C2H2(g)": 0.1, "HI(g)": 0.029}, "left_after_its_purge": {"I*": 6.8, "C*": 2.4, "CCHC*": 2.0, "C2*": 0.17}}]}, "simulated_window_up_to_400_°C": {"rev-vdW-DF2": "none", "r²SCAN+rVV10": "350 to 400 °C", "optB88-vdW": "none", "RPBE": "none", "agreement": "The functionals disagree on whether there is one.", "rev-vdW-DF2, if every adsorbate crowds every other": "none", "rev-vdW-DF2, if a metal atom can join or leave the film with one halogen, as at a kink": "none", "what the precursor's own deposition leaves of each window if its carbon can also become graphite with no barrier": {"r²SCAN+rVV10": "none"}, "self-limited growth, without the window's other conditions": {"rev-vdW-DF2": "325 to 400 °C", "r²SCAN+rVV10": "350 to 400 °C", "optB88-vdW": "325 to 400 °C", "RPBE": "225 to 400 °C"}}}